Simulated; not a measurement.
{"formula": "BaCeCuS3", "space_group": "Cmcm", "property": "orbital make-up of the electronic states", "method": {"name": "r²SCAN+rVV10, with Löwdin's projections of the states", "program": "our DFT code", "known_error": "In our tests on 61 crystals, our DFT code and VASP agreed within 0.05 eV on a centre and 1 point on a share nine times in ten, but another choice of orbitals often changes a share by 10 to 60% of itself, and typically moves a centre by 0.1 eV, or by 0.3 for an early metal's d and 0.7 for a metal's p."}, "notes": ["Our DFT code projects the states on free atoms' orbitals, made orthogonal by Löwdin's method, and our own script averages over energy, so counts and shares are approximate.", "A shell's centre is the mean energy of the middle 80% of its filled states, over all its element's atoms, and its marks are the means around their 10% and 90% points. Its count includes its share of the bonds, so a formally empty shell has one too.", "Energies are from the valence-band top, and states are counted down to −12 eV, or −17 for Ba 5p, Ce 5d and S 3p. A shell may have gaps between its marks, so its centre is a mean and needn't be a level. Weight in a distant band can pull a mark far out, and the centre too.", "The shares of the highest filled and the lowest empty state are means over any states that are degenerate with them. Those within 0.3 eV can differ, since a flatter band nearby can outweigh that state.", "The rest of the states lies in shells that aren't named, such as most elements' outer s, or in no orbital, as between the atoms. Most metals' empty p shells aren't projected on, so their neighbours' counts and shares take in part of that weight.", "The empty d shell of Ba is projected on for the shares, and not for the counts.", "The d shells of Ba and Ce are wide enough to take in part of the neighbours' states, so their weight in the filled states can be too high.", "These states are calculated without spin–orbit coupling, which would split Ba 5p and Ce 4f.", "The remaining notes are on the crystal's structure and ground state.", "r²SCAN leaves the 4f electron of trivalent Ce at the Fermi level, which can make an insulator a metal. A partly filled 4f shell has several states in r²SCAN, and a calculation can end in one that is up to 0.1 eV per atom above the lowest.", "Beside the open 4f shell of trivalent Ce, Eu or Yb, the gap in r²SCAN+rVV10 usually opens at the 4f levels, and was 4 to 8 times too narrow in our tests on five oxides.", "r²SCAN+rVV10 can choose the wrong magnetic order, or give one to a crystal that really has none."], "caution": "The crystal's structure or ground state is in some doubt; see the notes after the results.", "values": {"filled_shells": {"Ba 5p": {"electrons_per_atom": 6.0, "centre_eV": -13.9, "lower_mark_eV": -14.7, "upper_mark_eV": -12.8}, "Ce 5d": {"electrons_per_atom": 1.9, "centre_eV": null, "lower_mark_eV": null, "upper_mark_eV": -2.2}, "Ce 4f": {"electrons_per_atom": 1.3, "centre_eV": -0.3, "lower_mark_eV": -2.7, "upper_mark_eV": 0.0}, "Cu 3d": {"electrons_per_atom": 9.7, "centre_eV": -2.91, "lower_mark_eV": -4.4, "upper_mark_eV": -1.8}, "S 3p": {"electrons_per_atom": 4.9, "centre_eV": -3.79, "lower_mark_eV": -5.2, "upper_mark_eV": -2.0}}, "shares_within_0.3_eV_of_the_valence_band_top_percent": {"Ce 4f": 98, "Cu 3d": 1}, "shares_within_0.3_eV_of_the_conduction_band_bottom_percent": {"Ce 5d": 44, "Ba 5d": 36, "S 3p": 5, "Ce 4f": 5, "Cu 3d": 5, "the rest": 6}, "shares_of_the_highest_filled_state_percent": {"Ce 4f": 99, "Cu 3d": 1}, "shares_of_the_lowest_empty_state_percent": {"Ce 5d": 44, "Ba 5d": 38, "Cu 3d": 7, "S 3p": 5, "the rest": 5}}, "structure": {"cell": {"a": 4.105, "b": 13.39, "c": 10.625}, "sites": [["Ba", "4c", 0, 0.2563, 0.25], ["Ce", "4a", 0, 0, 0], ["Cu", "4c", 0, 0.5329, 0.25], ["S", "4c", 0, 0.9344, 0.25], ["S", "8f", 0, 0.3642, 0.5732]], "relaxed_in": "r²SCAN+rVV10", "starting_structure": "a calculated one from the Open Quantum Materials Database"}, "ground_state": {"method": "r²SCAN+rVV10", "program": "our DFT code", "energy_above_hull_meV_per_atom": 0, "magnetic_order": "antiferromagnetic", "kind_of_order_is_decided_in_this_method": false}, "notes_on_the_results": {"notes": ["Part of Ce 5d lies far down, among the s bands, which pull its lower mark down to −13.4 eV, and can pull its centre too, which comes out at −5.00 eV, so neither is given as a value.", "The highest energy at which Ba 5p holds most of the states is −13.63 eV, with no empty range between that and the next filled states.", "The remaining notes are on the crystal's structure and ground state.", "The magnetic order is undecided, since the lowest states are too close to rank with confidence.", "The gap depends on the order: in r²SCAN+rVV10 and on the same k-points, another state, with a net moment of 1.0 μB per formula unit, has a gap that is 0.08 eV narrower."]}, "run_times": {"this_property": ["Our DFT code, r²SCAN+rVV10 single point with density of states, 2 runs (24 atoms, 60 k-points, 378-point k-mesh for the density of states, spin-polarised): 1.8 to 3.0 min each on 16 vCPUs (AMD EPYC).", "Of these, the runs added for the analysis of the shells (methods run: r²SCAN+rVV10) used 29 vCPU-minutes.", "Of these, the runs added for the analysis of the band edges (methods run: r²SCAN+rVV10) used 49 vCPU-minutes.", "A calculation may also rest on runs that weren't added for it."]}}